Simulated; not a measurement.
{"formula": "Ce2Pt3ZnSi4", "space_group": "P-4m2", "property": "magnetic ground state among collinear orders", "method": {"name": "r²SCAN", "program": "dft", "known_error": "On compounds of Ce, Yb and the actinides in our tests, it told rightly whether a magnet has a net moment or is an antiferromagnet in 29 of 41, and gave moments to 30 of 43 that have no magnetic order. Its competing phases and elements may have used any of our builds. Put on one zero, their energies agreed within 0.13 meV per atom in nine of ten, but about one magnetic run in fifty ended in another state."}, "notes": ["The moments are spins alone, and a site's is that within a sphere whose radius is about 0.4 of its atom's shortest bond.", "The values with spin–orbit coupling rest on a further run, with no atom moved and the spins started along c. All the others leave it out. A small change in Ce's spin doesn't show that the coupling matters little.", "r²SCAN leaves the 4f electron of trivalent Ce at the Fermi level, which can make an insulator a metal. A partly filled 4f shell has several states in r²SCAN, and a calculation can end in one that is up to 0.1 eV per atom above the lowest.", "r²SCAN can give a metal moments that are too large, or that the real one lacks, and can choose the wrong order.", "The moment on Ce is the spin alone, without the orbital moment, which opposes the spin and is usually larger."], "caution": "Some of these results are doubtful; see the notes after them.", "structure": {"cell": {"a": 4.239, "c": 9.932}, "sites": [["Ce", "2g", 0, 0.5, 0.254], ["Pt", "1a", 0, 0, 0], ["Pt", "2g", 0, 0.5, 0.6197], ["Zn", "1b", 0.5, 0.5, 0], ["Si", "1c", 0.5, 0.5, 0.5], ["Si", "1d", 0, 0, 0.5], ["Si", "2g", 0, 0.5, 0.8642]], "relaxed_in": "r²SCAN", "starting_structure": "a calculated one from the Alexandria database"}, "values": {"magnetic_order": "antiferromagnetic", "kind_of_order_is_decided_in_this_method": true, "net_moment_μB_per_formula_unit": 0.0, "site_moments_μB": {"Ce": [0.85, -0.85]}, "with_spin_orbit": {"sizes_of_spin_moments_μB": {"Ce": 0.83}}, "without_it_on_the_same_k_points": {"sizes_of_spin_moments_μB": {"Ce": 0.86}}, "list_of_orders": [{"order": "the ground state's order (spins opposed in all of the Ce–Ce pairs at 4.24 Å, half at 5.73 Å and half at 5.87 Å)", "energy_meV_per_magnetic_atom": -20}, {"order": "spins opposed in none of the Ce–Ce pairs at 4.24 Å, all at 5.73 Å and all at 5.87 Å", "energy_meV_per_magnetic_atom": -6.8}, {"order": "spins opposed in half of the Ce–Ce pairs at 4.24 Å, half at 5.73 Å and half at 5.87 Å", "energy_meV_per_magnetic_atom": -6.7}, {"order": "spins opposed in none of the Ce–Ce pairs at 4.24 Å, none at 5.73 Å and all at 5.87 Å", "energy_meV_per_magnetic_atom": -6.3}, {"order": "parallel spins", "energy_meV_per_magnetic_atom": 0}]}, "ground_state": {"method": "r²SCAN", "program": "dft", "energy_above_hull_meV_per_atom": 0}, "notes_on_the_results": {"notes": ["By their coarse meshes of k-points, the list's energies can be several meV off.", "Spins are opposed in all of the Ce–Ce pairs at 4.24 Å and in half at 5.73 Å. The spins form alternating (110) layers, 3.0 Å apart.", "This is the lowest state found from eight collinear starts. The list's distances and energies, per Ce, are from rougher runs with fewer k-points, on the structure relaxed from parallel spins. With the full k-points, and relaxed only where that promised a gain, this state lies 17.1 meV per Ce below parallel spins. Relaxing this order promised next to no gain, so its structure is the one to which the parallel start relaxed. The list leaves out further states, from −3.4 up."]}}